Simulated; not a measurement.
{"material": "amorphous SiO₂/largely crystalline HfO₂ with an oxide layer of 50% Ce and 50% Po", "family": "dipole layers between amorphous silica and largely crystalline hafnia", "design": {"dopant": "Ce", "codopant": "Po", "share": 50}, "added_cations_1e14_per_cm2": {"Ce": 3.63, "Po": 3.63}, "method": "Learned potentials made this structure. NEP89 quenched the two films, and PET-MAD relaxed them, and then, with every mass set to 25 u, melted the middle of the stack at 5000 K, held it at 3200 K for 4.5 ps, cooled it to 1400 K in 9 ps and then to 100 K, and relaxed it. r²SCAN at 500 eV (PAW, Γ point, dipole correction) then relaxed it for up to 12 steps, towards 0.12 eV/Å. Atoms tagged 0 stayed where the potentials put them, and those tagged 2 moved as one body. The undoped stacks' and crystalline oxides' values were calculated beforehand in the DFT code, with the same PAW files. A threshold shift is the vacuum step of a blank, which is the same stack with a layer of HfO₂, less this stack's.", "check_against_measurements": "This method missed its check: for six elements, differences between mean shifts were 0.32 V off, where 0.25 was allowed and predicting no change gives 0.44. That supports a large change's direction, and not its size. The other quantities are unchecked. No measured shift was compared for Ce. No measured shift was compared for Po.", "limits": "There is no silicon channel, gate metal or fixed charge, and the layer was put at the interface by hand. The potentials have no explicit long-range electrostatics. PET-MAD's energies favour large dipoles more than r²SCAN's do, so it probably exaggerates differences between layers. The slab's free faces can set its gap. The melt's height is fixed by an assumed volume for each oxide, which the added thickness mostly repeats.", "note": "This is one small glass. Its step scatters from glass to glass by 0.6 to 1.2 V, depending on the layer, so only the mean of many is a prediction. A state's shares are as the DFT code divides it among the atoms, and another division would give other shares.", "zero_of_the_shifts": "The blank only adds HfO₂ to HfO₂, which should shift nothing, yet its vacuum step lies 0.26 ± 0.05 V from that of the stack with no layer, for an unknown cause. So the zero of these shifts is unsure by about that much, and those from the blank were mostly more negative than the measured ones.", "threshold_shift_of_all_cells_V": {"mean": -0.741, "standard_error": 0.06, "cells": 122, "mean_from_the_stack_with_no_layer": -0.474}, "r2SCAN": {"vacuum_step_hafnia_less_silica_eV": -1.462, "slab_gap_eV": 1.633, "highest_filled_state_shares": {"O": 0.95, "Si": 0.0, "Hf": 0.05, "Ce": 0.0, "Po": 0.0}, "lowest_empty_state_shares": {"O": 0.05, "Si": 0.0, "Hf": 0.0, "Ce": 0.94, "Po": 0.01}, "threshold_shift_V": -0.198, "largest_force_left_eV_per_angstrom": 0.057, "dopants": {"Ce": {"effective_coordination_number": 4.39, "oxygen_bond_angstrom": 2.195, "share_of_its_oxygens_on_Si": 0.47, "share_of_its_oxygens_on_Hf": 0.35}, "Po": {"effective_coordination_number": 3.7, "oxygen_bond_angstrom": 2.079, "share_of_its_oxygens_on_Si": 0.44, "share_of_its_oxygens_on_Hf": 0.38}}, "Si_O_Si_bridges": 40, "oxygens_on_one_Si": 16, "O_O_bonds": 0}, "structure_from_the_learned_potentials": {"cell_angstrom": [10.5, 10.5, 30.0], "elements": "O O O O O O Si O O O O Si O Si O O O O O O Si Si O O O Si O O Si Si O O Si O O O Si Si O O O Si O Si O Si O O O O O Si Si Si O O Si Si O Si O Si O Si O O O Si O O O Si O Hf Hf O O Hf O Hf Hf O O Hf O O Hf O O O O O Hf Hf Hf O O O O O O Hf O Hf O O O Hf O Hf O Hf Hf Hf O O Hf O O O O O O Hf O O O O O O O O Hf O O O Hf Hf O O Hf Hf O O O O O Ce O Po O O O Ce O O O O Po Po Ce O O O O O Ce Po", "tags": "011100101001001010101011100101000010110010110100011001110010010011011101122211221122222221111111222122221222111221111121211112221121122121222111111111111111111111111111", "positions_angstrom": [[5.513, 0.102, 5.736], [10.118, 0.73, 10.212], [6.96, 4.211, 18.491], [4.276, 4.608, 11.025], [1.048, 9.253, 6.499], [4.401, 6.578, 8.624], [4.354, 3.415, 9.869], [0.268, 1.223, 5.695], [1.488, 1.499, 17.152], [9.171, 1.807, 7.681], [7.974, 6.078, 5.567], [1.363, 2.406, 15.73], [6.774, 4.021, 6.545], [9.333, 6.546, 8.308], [4.888, 0.37, 15.158], [2.059, 8.61, 8.813], [6.457, 0.247, 10.234], [5.366, 3.629, 8.626], [0.515, 10.37, 12.46], [2.837, 3.448, 9.186], [5.156, 7.666, 9.548], [8.251, 4.642, 6.345], [9.182, 3.885, 12.703], [0.596, 5.686, 13.773], [2.306, 10.472, 10.554], [6.03, 10.327, 8.75], [4.247, 4.987, 6.582], [7.421, 9.414, 19.39], [10.263, 1.562, 8.833], [2.533, 8.894, 10.313], [8.074, 7.434, 7.754], [4.642, 2.486, 6.328], [9.298, 1.867, 6.061], [9.106, 3.44, 5.623], [4.071, 8.438, 10.515], [2.879, 0.58, 6.235], [5.713, 9.968, 14.06], [0.264, 8.463, 15.38], [4.71, 0.629, 8.209], [7.489, 8.835, 5.64], [4.731, 2.62, 16.618], [4.408, 0.924, 6.619], [1.237, 8.448, 14.051], [2.962, 4.869, 12.008], [7.22, 0.104, 7.696], [5.988, 1.231, 11.453], [5.75, 8.758, 8.513], [9.016, 5.047, 7.734], [2.831, 7.26, 6.679], [1.492, 2.222, 11.309], [9.312, 8.063, 14.831], [1.318, 0.357, 6.615], [1.547, 7.996, 7.406], [1.504, 3.391, 10.16], [0.264, 9.961, 16.027], [5.445, 0.258, 12.65], [7.268, 7.373, 6.32], [4.265, 6.544, 7.002], [1.6, 4.768, 11.057], [5.257, 3.793, 7.014], [1.049, 0.831, 8.152], [0.984, 0.696, 11.155], [5.643, 7.14, 6.36], [7.098, 10.354, 6.084], [4.624, 4.82, 14.923], [1.654, 8.161, 11.439], [0.276, 7.023, 7.688], [1.012, 10.437, 17.392], [6.198, 7.032, 10.567], [0.206, 3.101, 9.263], [8.124, 0.929, 5.423], [0.621, 8.726, 12.56], [5.455, 9.766, 20.93], [0.378, 1.867, 24.147], [0.379, 7.122, 24.145], [5.631, 3.02, 24.568], [0.66, 7.627, 19.499], [4.064, 5.889, 20.486], [9.132, 8.271, 24.57], [9.129, 9.707, 23.041], [0.163, 1.099, 20.476], [8.84, 1.895, 20.24], [2.123, 8.269, 24.571], [7.378, 7.123, 24.15], [7.378, 0.617, 22.56], [3.878, 0.617, 22.558], [2.128, 4.456, 23.048], [5.629, 8.271, 24.577], [9.129, 5.829, 24.518], [5.835, 7.027, 20.645], [9.268, 9.984, 20.947], [2.046, 10.457, 20.839], [2.104, 7.38, 18.004], [2.241, 3.557, 18.434], [7.349, 0.656, 20.433], [2.868, 3.858, 13.262], [7.382, 3.344, 22.753], [3.878, 5.869, 22.563], [0.382, 5.86, 22.565], [3.658, 7.482, 19.35], [0.38, 3.334, 22.756], [3.878, 7.12, 24.149], [5.626, 0.579, 24.515], [2.127, 9.704, 23.04], [1.448, 5.41, 18.546], [0.378, 8.584, 22.747], [2.131, 5.827, 24.519], [5.63, 4.46, 23.044], [5.25, 8.424, 13.894], [5.258, 0.579, 17.191], [4.118, 4.632, 18.769], [5.628, 9.708, 23.046], [9.132, 4.458, 23.047], [7.489, 5.758, 20.219], [9.211, 5.476, 18.614], [9.088, 4.648, 20.978], [3.896, 0.56, 20.464], [6.352, 6.801, 18.225], [2.126, 3.016, 24.576], [8.877, 7.154, 20.485], [3.879, 3.342, 22.759], [2.174, 5.002, 20.916], [0.934, 2.745, 19.631], [5.614, 8.498, 19.177], [4.346, 10.139, 18.689], [9.127, 0.577, 24.514], [3.879, 8.591, 22.76], [0.378, 0.61, 22.562], [5.686, 4.526, 20.845], [3.497, 6.565, 16.659], [7.377, 5.87, 22.566], [2.548, 1.82, 14.797], [9.355, 8.698, 19.312], [9.129, 3.019, 24.573], [5.627, 5.829, 24.518], [10.374, 2.532, 15.199], [7.379, 1.873, 24.143], [0.202, 5.736, 20.238], [7.378, 8.591, 22.759], [2.127, 0.574, 24.512], [3.877, 1.869, 24.144], [5.482, 3.064, 19.354], [0.025, 10.465, 18.706], [7.416, 6.188, 13.009], [7.117, 2.158, 12.088], [2.148, 9.356, 17.659], [3.639, 2.165, 19.202], [2.208, 5.829, 14.813], [5.65, 1.826, 20.869], [4.413, 2.702, 14.523], [8.875, 8.41, 17.402], [6.52, 1.462, 18.487], [7.646, 5.476, 16.129], [5.576, 6.7, 12.593], [7.442, 2.828, 15.119], [1.871, 3.831, 16.392], [9.405, 6.378, 9.912], [9.753, 7.968, 12.269], [7.561, 8.161, 15.89], [8.65, 2.19, 13.686], [9.461, 5.88, 12.045], [6.115, 9.286, 17.126], [3.274, 6.299, 12.691], [0.931, 7.296, 16.29], [4.781, 2.13, 10.777], [7.259, 9.894, 14.624], [5.393, 5.468, 16.866], [8.618, 4.13, 17.187]]}, "structure_after_r2SCAN": {"cell_angstrom": [10.5, 10.5, 30.0], "elements": "O O O O O O Si O O O O Si O Si O O O O O O Si Si O O O Si O O Si Si O O Si O O O Si Si O O O Si O Si O Si O O O O O Si Si Si O O Si Si O Si O Si O Si O O O Si O O O Si O Hf Hf O O Hf O Hf Hf O O Hf O O Hf O O O O O Hf Hf Hf O O O O O O Hf O Hf O O O Hf O Hf O Hf Hf Hf O O Hf O O O O O O Hf O O O O O O O O Hf O O O Hf Hf O O Hf Hf O O O O O Ce O Po O O O Ce O O O O Po Po Ce O O O O O Ce Po", "tags": "011100101001001010101011100101000010110010110100011001110010010011011101122211221122222221111111222122221222111221111121211112221121122121222111111111111111111111111111", "positions_angstrom": [[5.513, 0.102, 5.736], [10.134, 0.772, 10.232], [6.624, 4.499, 18.486], [4.202, 4.668, 11.028], [1.048, 9.253, 6.499], [4.401, 6.578, 8.624], [4.33, 3.471, 9.862], [0.268, 1.223, 5.695], [1.179, 1.739, 17.024], [9.171, 1.807, 7.681], [7.974, 6.078, 5.567], [1.156, 2.67, 15.62], [6.774, 4.021, 6.545], [9.333, 6.546, 8.308], [4.668, 0.677, 15.048], [2.059, 8.61, 8.813], [6.414, 0.258, 10.241], [5.366, 3.629, 8.626], [0.565, 10.544, 12.49], [2.837, 3.448, 9.186], [5.141, 7.674, 9.554], [8.251, 4.642, 6.345], [8.792, 4.17, 12.676], [0.351, 5.909, 13.561], [2.323, 10.549, 10.529], [6.03, 10.327, 8.75], [4.247, 4.987, 6.582], [7.063, 9.684, 19.268], [10.263, 1.562, 8.833], [2.5, 8.958, 10.304], [8.074, 7.434, 7.754], [4.642, 2.486, 6.328], [9.298, 1.867, 6.061], [9.106, 3.44, 5.623], [4.03, 8.444, 10.518], [2.879, 0.58, 6.235], [5.445, 10.151, 14.033], [-0.057, 8.655, 15.288], [4.71, 0.629, 8.209], [7.489, 8.835, 5.64], [4.53, 2.973, 16.509], [4.408, 0.924, 6.619], [1.01, 8.557, 14.021], [2.836, 5.013, 11.914], [7.22, 0.104, 7.696], [5.87, 1.253, 11.412], [5.75, 8.758, 8.513], [9.016, 5.047, 7.734], [2.831, 7.26, 6.679], [1.492, 2.331, 11.295], [9.013, 8.249, 14.708], [1.318, 0.357, 6.615], [1.547, 7.996, 7.406], [1.479, 3.459, 10.104], [-0.058, 10.184, 15.877], [5.217, 0.299, 12.56], [7.268, 7.373, 6.32], [4.265, 6.544, 7.002], [1.54, 4.874, 10.919], [5.257, 3.793, 7.014], [1.049, 0.831, 8.152], [1.021, 0.8, 11.146], [5.643, 7.14, 6.36], [7.098, 10.354, 6.084], [4.495, 5.139, 14.73], [1.561, 8.297, 11.43], [0.276, 7.023, 7.688], [0.665, 10.692, 17.249], [6.146, 7.048, 10.625], [0.198, 3.114, 9.214], [8.124, 0.929, 5.423], [0.501, 8.903, 12.497], [5.072, 10.027, 20.797], [-0.004, 2.154, 24.024], [-0.004, 7.408, 24.022], [5.249, 3.307, 24.446], [0.302, 7.895, 19.369], [3.699, 6.173, 20.369], [8.75, 8.558, 24.447], [8.747, 9.994, 22.918], [-0.198, 1.374, 20.348], [8.481, 2.165, 20.102], [1.741, 8.556, 24.448], [6.996, 7.41, 24.027], [6.996, 0.904, 22.438], [3.495, 0.904, 22.436], [1.746, 4.743, 22.926], [5.246, 8.558, 24.455], [8.746, 6.116, 24.396], [5.481, 7.3, 20.484], [8.905, 10.264, 20.818], [1.672, 10.738, 20.703], [1.744, 7.632, 17.895], [1.896, 3.847, 18.349], [6.996, 0.926, 20.31], [2.671, 4.083, 13.223], [7.0, 3.63, 22.631], [3.496, 6.156, 22.44], [-0.001, 6.147, 22.443], [3.312, 7.754, 19.208], [-0.002, 3.621, 22.633], [3.496, 7.406, 24.027], [5.243, 0.866, 24.392], [1.745, 9.991, 22.917], [1.095, 5.679, 18.421], [-0.004, 8.871, 22.624], [1.749, 6.114, 24.397], [5.248, 4.747, 22.921], [4.924, 8.614, 14.018], [4.991, 0.86, 17.078], [3.767, 4.91, 18.667], [5.246, 9.995, 22.923], [8.75, 4.745, 22.924], [7.125, 6.033, 20.159], [8.906, 5.725, 18.472], [8.717, 4.922, 20.857], [3.527, 0.824, 20.336], [5.984, 7.096, 18.02], [1.744, 3.303, 24.454], [8.512, 7.425, 20.332], [3.496, 3.629, 22.636], [1.807, 5.273, 20.781], [0.558, 3.018, 19.495], [5.26, 8.775, 19.022], [4.019, 10.44, 18.538], [8.745, 0.864, 24.391], [3.497, 8.878, 22.638], [-0.004, 0.897, 22.439], [5.29, 4.807, 20.754], [3.129, 6.783, 16.513], [6.995, 6.157, 22.443], [2.384, 2.077, 14.749], [9.008, 8.984, 19.191], [8.746, 3.306, 24.451], [5.244, 6.116, 24.395], [10.177, 2.825, 15.071], [6.996, 2.16, 24.02], [-0.164, 6.009, 20.107], [6.995, 8.878, 22.636], [1.745, 0.861, 24.389], [3.495, 2.156, 24.022], [5.115, 3.337, 19.277], [-0.329, 10.748, 18.556], [7.161, 6.63, 13.216], [6.971, 2.18, 12.078], [1.792, 9.6, 17.528], [3.282, 2.441, 19.092], [1.912, 6.101, 14.678], [5.278, 2.085, 20.764], [4.215, 2.976, 14.433], [8.571, 8.695, 17.275], [6.204, 1.761, 18.393], [7.293, 5.612, 16.064], [5.317, 6.92, 12.64], [7.179, 2.942, 14.991], [1.668, 4.095, 16.286], [9.365, 6.438, 9.909], [9.585, 8.287, 12.134], [7.271, 8.376, 15.783], [8.47, 2.414, 13.606], [9.089, 6.194, 12.057], [5.82, 9.568, 16.994], [3.085, 6.47, 12.568], [0.562, 7.475, 16.214], [4.697, 2.172, 10.751], [7.007, 10.088, 14.544], [5.042, 5.686, 16.74], [8.246, 4.325, 17.192]]}, "run_times": ["melt and quench of 2 cells with the learned potential PET-MAD, 64 runs (168 atoms): 2,161 to 6,933 s each on 4 vCPUs (AMD EPYC, Intel Xeon).", "r²SCAN relaxation, 127 runs (168 atoms): 713 to 6,654 s each on 16 vCPUs (AMD EPYC, Intel Xeon).", "HSE06 single point, 4 runs (168 atoms): 959 to 1,657 s each on 16 vCPUs (AMD EPYC, Intel Xeon).", "r²SCAN relaxation, with no result as it passed its time limit: 21,604 s on 16 vCPUs (Intel Xeon)."]}